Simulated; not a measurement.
{"material": "C2/m CoGe(100) on P6₃/m Nb₃Te₄(11-20)", "family": "joints between two conductors", "design": {"substrate": "Nb3Te4", "film": "CoGe", "fit": 1}, "method": "One abrupt interface between two stoichiometric slabs in vacuum, at 0 K, with the film strained to the substrate. Indices are on the axes of each space group's standard setting. Each crystal was relaxed beforehand in r²SCAN+rVV10 in VASP. The learned potential PET-MAD ranked its faces and endings, and with D3 chose the arrangement, and but for magnetic metals and some other magnets set the film's thinning and inner displacements and each slab's far face, which DFT holds as they are. r²SCAN+rVV10 in our DFT code (PAW, 480 eV, dipole correction) relaxed up to 6 Å on each side of the interface, and the same atoms of each slab alone, for up to three pairs of endings. The values are those of the pair with the highest work of separation less the cost of its two cuts, which is the potential's less what the bare slabs gain in DFT.", "check_against_measurements": {"summary": "The works were compared with published values for 30 pairs. The 6 pairs of solid elements, whose values rest on estimated surface energies, were 0.27 J/m² off (root mean square), but the 24 of a metal on a carbide, nitride or boride, mostly measured as liquid drops and then raised by 28% (the median by which the solid metals' calculated surface energies exceed their liquids' measured surface tensions), were 1.3 J/m² too high on average, and their differences hardly beat predicting none (1.15 against 1.26 J/m²). The work functions of 41 faces, nearly all of elements, were 0.31 eV off, and 0.11 eV too low on average. Works between other compounds, and the distance, are unchecked. About a fifth of the library was added after this comparison: most of its magnets, ordered alloys and semimetals, every crystal of over 24 atoms, and those with Pr, Nd or a noble gas.", "properties": {"work of separation": {"bar": "missed, with an error in a change of 1.18 J/m², against a bar of 0.45 and 1.44 for predicting no change", "least_change_taken_as_resolved": "1.45 J/m²"}, "contact potential": {"bar": "missed, with an error in a change of 0.41 eV, against a bar of 0.30 and 0.82 for predicting no change", "least_change_taken_as_resolved": "0.45 eV"}}}, "warnings": ["Nothing tests how far the two crystals would react in time, or whether this interface could be grown. Other faces, endings or oxygen contents can give very different values."], "substrate": {"formula": "Nb3Te4", "space_group": "P6_3/m", "lattice_lengths_A": [10.752, 10.752, 3.648], "face": "(11-20)", "cells_in_the_ending": 1, "outer_planes_before_relaxing": "Te, Nb at 0.7 Å, Te at 1.1 Å, Nb at 1.5 Å (the cut goes through a plane of Te₂, and leaves it partly filled, with Te)", "on_the_relaxed_bare_face": "each element's outermost atom lies at a depth of 0.0 Å for Te and 1.2 Å for Nb", "bare_work_function_eV": 4.53}, "film": {"formula": "CoGe", "space_group": "C2/m", "lattice_lengths_A": [11.555, 3.704, 4.861], "face": "(100)", "cells_in_the_ending": 1, "outer_planes_before_relaxing": "Ge, Co₂ at 0.8 Å, Ge at 1.6 Å, CoGe at 3.0 Å", "on_the_relaxed_bare_face": "each element's outermost atom lies at a depth of 0.0 Å for Ge and 0.7 Å for Co", "note": "The lattice lengths are the unstrained crystal's, and the bare levels the strained film's.", "bare_work_function_eV": 4.62}, "fit": "4 cells of CoGe(100) on 1 of Nb₃Te₄(11-20), with [010] along [0001], in 67.9 Å² and 138 atoms; the film is strained by −1.5% and −4.2% in the plane and +2.9% along its normal", "values": {"work_of_separation_J_per_m2": 1.67, "shortest_distance_across_A": 2.45, "contact_potential_eV": 0.1}, "standard_errors": {}, "definitions": {"work_of_separation_J_per_m2": "The energy to part the interface into two relaxed slabs, with the film still strained.", "shortest_distance_across_A": "The shortest distance between an atom of the substrate and one of the film.", "contact_potential_eV": "The film's work function less the substrate's, on the bare faces that join."}, "search": ["the learned potential PET-MAD, with D3's dispersion, relaxed 32 placings of 2 pairs of endings, and has a work of separation of 1.67 J/m² for this one", "Nb₃Te₄ ends, before relaxing and in one cell of its face, in Te, Nb at 0.7 Å, Te at 1.1 Å, Nb at 1.5 Å (the cut goes through a plane of Te₂, and leaves it partly filled, with Te)", "CoGe ends, before relaxing and in one cell of its face, in Ge, Co₂ at 0.8 Å, Ge at 1.6 Å, CoGe at 3.0 Å"], "other_endings": ["in the same DFT with CoGe ending in CoGe, CoGe at 1.4 Å, Ge at 2.8 Å, which ranks 0.44 J/m² behind: contact potential +0.23 eV and work of separation 1.22 J/m², with a bare work function of 4.75 eV for CoGe and Co–Te nearest across (its joined cell's furthest atom, of Te, moved 1.28 Å; less sure, for a rearranged joined cell)"], "bonding": "shortest distance across 2.45 Å (Co–Te, the film's atom first); contacts within 1.17 times their covalent radii and 0.7 Å of both atoms' shortest: Co–Te 8.8 per nm² at 2.45–3.06 Å, Ge–Nb 5.9 per nm² at 2.52–2.76 Å, Co–Nb 5.9 per nm² at 3.05–3.23 Å", "structure": {"cell_A": [[3.648, 0.0, 0.0], [0.0, 18.623, 0.0], [0.0, 0.0, 48.0]], "symbols": "Te Nb Te Nb Te Te Nb Nb Te Te Nb Te Nb Te Te Nb Te Nb Te Te Nb Nb Te Te Nb Te Nb Te Te Nb Te Nb Te Te Nb Nb Te Te Nb Te Nb Te Ge Co Co Ge Ge Co Co Ge Ge Co Co Ge Ge Co Co Ge Ge Co Co Ge Ge Co Co Ge Ge Co Co Ge Ge Co Co Ge Ge Co Co Ge Ge Co Co Ge Ge Co Co Ge Ge Co Co Ge Ge Co Co Ge Ge Co Co Ge Ge Co Co Ge Ge Co Co Ge Ge Co Co Ge Ge Co Co Ge Ge Co Co Ge Ge Co Co Ge Ge Co Co Ge Ge Co Co Ge Ge Co Co Ge Ge Co Co Ge", "substrate_atoms": 42, "positions_from_the_learned_potential_A": [[0.91, 3.09, 7.36], [2.74, 1.36, 8.62], [0.91, 12.88, 8.79], [2.74, 4.37, 9.35], [0.92, 17.91, 8.85], [0.91, 6.47, 9.64], [0.91, 15.3, 10.05], [2.74, 13.26, 10.87], [2.73, 2.26, 11.16], [2.74, 9.89, 10.91], [0.91, 4.42, 11.56], [2.74, 15.82, 12.04], [0.91, 8.35, 12.34], [0.91, 12.45, 13.01], [2.74, 6.18, 12.99], [2.74, 10.25, 13.69], [0.91, 3.14, 14.14], [2.74, 14.07, 14.57], [0.91, 8.71, 15.13], [0.91, 16.09, 15.19], [0.91, 5.7, 15.23], [2.74, 3.61, 16.2], [2.74, 11.85, 16.24], [2.74, 0.6, 16.3], [0.91, 13.86, 16.86], [2.74, 6.17, 17.29], [0.91, 17.68, 17.74], [0.91, 3.07, 18.35], [2.74, 15.5, 18.48], [2.74, 0.98, 19.06], [0.91, 12.52, 19.95], [2.74, 4.76, 19.76], [0.91, 18.12, 20.52], [0.92, 6.87, 20.21], [0.91, 15.17, 20.76], [2.74, 13.09, 22.05], [2.74, 2.62, 21.61], [2.74, 10.32, 22.51], [0.92, 4.68, 21.97], [2.74, 15.73, 22.76], [0.92, 8.27, 22.64], [2.74, 6.26, 23.43], [0.91, 13.5, 40.64], [0.92, 15.81, 40.34], [2.74, 12.54, 39.31], [2.74, 14.86, 39.16], [0.92, 12.47, 37.88], [2.74, 13.65, 37.02], [2.74, 15.99, 37.04], [0.92, 14.83, 36.22], [2.74, 12.47, 34.9], [2.74, 14.81, 34.77], [0.92, 16.26, 33.45], [0.92, 13.94, 33.32], [2.74, 16.22, 32.01], [0.92, 12.75, 31.18], [0.92, 15.07, 31.18], [2.74, 13.93, 30.34], [0.92, 16.16, 28.96], [0.92, 13.88, 28.85], [2.74, 15.28, 27.37], [2.74, 13.02, 27.26], [0.91, 15.24, 25.9], [2.74, 16.55, 25.14], [2.74, 14.22, 24.84], [0.91, 12.95, 24.09], [0.91, 8.85, 40.64], [0.92, 11.16, 40.34], [2.74, 7.88, 39.31], [2.74, 10.21, 39.16], [0.92, 7.82, 37.88], [2.74, 9.0, 37.02], [2.74, 11.33, 37.04], [0.92, 10.18, 36.22], [2.74, 7.82, 34.9], [2.74, 10.16, 34.77], [0.92, 11.6, 33.45], [0.92, 9.28, 33.32], [2.74, 11.57, 32.01], [0.92, 8.09, 31.18], [0.92, 10.42, 31.18], [2.74, 9.27, 30.34], [0.92, 11.56, 28.94], [0.92, 9.3, 28.91], [2.74, 10.68, 27.37], [2.74, 8.38, 27.65], [0.91, 10.73, 25.89], [2.74, 11.89, 25.11], [2.74, 9.5, 24.84], [0.91, 8.22, 25.19], [0.91, 4.19, 40.64], [0.92, 6.5, 40.34], [2.74, 3.23, 39.31], [2.74, 5.55, 39.16], [0.92, 3.16, 37.88], [2.74, 4.34, 37.02], [2.74, 6.67, 37.04], [0.92, 5.52, 36.22], [2.74, 3.16, 34.9], [2.74, 5.5, 34.77], [0.92, 6.94, 33.45], [0.92, 4.63, 33.32], [2.74, 6.91, 32.01], [0.92, 3.44, 31.18], [0.92, 5.76, 31.18], [2.74, 4.62, 30.34], [0.92, 6.93, 29.15], [0.92, 4.55, 28.93], [2.74, 5.96, 27.94], [2.74, 3.64, 27.62], [0.91, 5.74, 26.51], [2.74, 7.12, 25.78], [2.74, 4.81, 25.45], [0.91, 3.54, 24.48], [0.91, 18.16, 40.64], [0.92, 1.85, 40.34], [2.74, 17.19, 39.31], [2.74, 0.89, 39.16], [0.92, 17.13, 37.88], [2.74, 18.31, 37.02], [2.74, 2.02, 37.04], [0.92, 0.87, 36.22], [2.74, 17.13, 34.9], [2.74, 0.85, 34.77], [0.92, 2.29, 33.45], [0.92, 18.6, 33.32], [2.74, 2.25, 32.01], [0.92, 17.4, 31.18], [0.92, 1.11, 31.18], [2.74, 18.58, 30.34], [0.92, 2.21, 29.11], [0.92, 18.48, 28.91], [2.74, 1.3, 27.79], [2.74, 17.61, 27.43], [0.91, 1.37, 26.31], [2.74, 2.56, 25.6], [2.74, 0.27, 25.43], [0.91, 17.85, 24.67]], "relaxed_positions_A": [[0.91, 3.09, 7.36], [2.74, 1.36, 8.62], [0.91, 12.88, 8.79], [2.74, 4.37, 9.35], [0.92, 17.91, 8.85], [0.91, 6.47, 9.64], [0.91, 15.3, 10.05], [2.74, 13.26, 10.87], [2.73, 2.26, 11.16], [2.74, 9.89, 10.91], [0.91, 4.42, 11.56], [2.74, 15.82, 12.04], [0.91, 8.35, 12.34], [0.91, 12.45, 13.01], [2.74, 6.18, 12.99], [2.74, 10.25, 13.69], [0.91, 3.14, 14.14], [2.74, 14.07, 14.57], [0.91, 8.71, 15.13], [0.91, 16.09, 15.19], [0.91, 5.7, 15.23], [2.74, 3.61, 16.2], [2.74, 11.85, 16.24], [2.74, 0.6, 16.3], [0.91, 13.86, 16.86], [2.74, 6.17, 17.29], [0.91, 17.68, 17.74], [0.91, 3.08, 18.36], [2.74, 15.49, 18.48], [2.74, 0.95, 19.06], [0.91, 12.5, 19.99], [2.74, 4.81, 19.75], [0.91, 18.08, 20.52], [0.91, 6.92, 20.24], [0.91, 15.17, 20.78], [2.74, 13.05, 22.07], [2.74, 2.62, 21.58], [2.74, 10.29, 22.49], [0.91, 4.68, 21.94], [2.74, 15.69, 22.78], [0.91, 8.24, 22.75], [2.74, 6.19, 23.42], [0.91, 13.52, 40.67], [0.91, 15.83, 40.37], [2.74, 12.56, 39.34], [2.74, 14.88, 39.19], [0.91, 12.49, 37.91], [2.74, 13.67, 37.05], [2.74, 16.0, 37.06], [0.91, 14.85, 36.24], [2.74, 12.49, 34.93], [2.74, 14.83, 34.8], [0.91, 16.27, 33.47], [0.91, 13.96, 33.35], [2.74, 16.24, 32.04], [0.91, 12.77, 31.21], [0.91, 15.09, 31.21], [2.74, 13.95, 30.37], [0.91, 16.19, 29.01], [0.91, 13.91, 28.86], [2.74, 15.31, 27.39], [2.74, 13.04, 27.27], [0.91, 15.27, 25.93], [2.74, 16.58, 25.1], [2.74, 14.23, 24.91], [0.91, 12.98, 24.11], [0.91, 8.87, 40.67], [0.91, 11.18, 40.37], [2.74, 7.9, 39.34], [2.74, 10.23, 39.19], [0.91, 7.83, 37.91], [2.74, 9.02, 37.05], [2.74, 11.35, 37.06], [0.91, 10.2, 36.24], [2.74, 7.84, 34.93], [2.74, 10.18, 34.8], [0.91, 11.62, 33.47], [0.91, 9.3, 33.35], [2.74, 11.58, 32.04], [0.91, 8.11, 31.21], [0.91, 10.44, 31.21], [2.74, 9.29, 30.37], [0.91, 11.6, 28.99], [0.91, 9.33, 28.92], [2.74, 10.72, 27.42], [2.74, 8.4, 27.67], [0.91, 10.75, 25.93], [2.74, 11.89, 25.09], [2.74, 9.51, 24.83], [0.91, 8.25, 25.27], [0.91, 4.21, 40.67], [0.91, 6.52, 40.37], [2.74, 3.24, 39.34], [2.74, 5.57, 39.19], [0.91, 3.18, 37.91], [2.74, 4.36, 37.05], [2.74, 6.69, 37.06], [0.91, 5.54, 36.24], [2.74, 3.18, 34.93], [2.74, 5.52, 34.8], [0.91, 6.96, 33.47], [0.91, 4.65, 33.35], [2.74, 6.93, 32.04], [0.91, 3.45, 31.21], [0.91, 5.78, 31.21], [2.74, 4.63, 30.37], [0.91, 6.96, 29.18], [0.91, 4.56, 28.93], [2.74, 6.01, 28.01], [2.74, 3.67, 27.61], [0.91, 5.71, 26.54], [2.74, 7.13, 25.8], [2.74, 4.82, 25.45], [0.91, 3.54, 24.45], [0.91, 18.18, 40.67], [0.91, 1.87, 40.37], [2.74, 17.21, 39.34], [2.74, 0.91, 39.19], [0.91, 17.15, 37.91], [2.74, 18.33, 37.05], [2.74, 2.04, 37.06], [0.91, 0.88, 36.24], [2.74, 17.15, 34.93], [2.74, 0.87, 34.8], [0.91, 2.31, 33.47], [0.91, 18.61, 33.35], [2.74, 2.27, 32.04], [0.91, 17.42, 31.21], [0.91, 1.12, 31.21], [2.74, 18.6, 30.37], [0.91, 2.23, 29.14], [0.91, 18.51, 28.92], [2.74, 1.32, 27.79], [2.74, 17.63, 27.44], [0.91, 1.4, 26.31], [2.74, 2.57, 25.59], [2.74, 0.31, 25.44], [0.91, 17.9, 24.64]], "largest_force_eV_per_A": 0.019}, "run_times": ["structure search with the learned potential PET-MAD and D3 (138 atoms): 272 s on 16 vCPUs (AMD EPYC).", "r²SCAN+rVV10 relaxation of a slab in our DFT code, 5 runs (42 to 138 atoms): 169 to 1,964 s each on 16 vCPUs (Intel Xeon).", "r²SCAN+rVV10 single point of a slab in our DFT code, 2 runs (138 atoms): 271 to 338 s each on 60 vCPUs (AMD EPYC, Intel Xeon).", "r²SCAN+rVV10 single point of a slab in our DFT code, 3 runs (42 to 96 atoms): 53 to 425 s each on 16 vCPUs (Intel Xeon)."]}